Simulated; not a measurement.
{"formula": "CsRb3Cr2O8", "space_group": "P-3m1", "property": "effective masses", "method": {"name": "r²SCAN without spin–orbit coupling or phonons, as the bare bands' conductivity masses, averaged over each edge's carriers at 300 K", "program": "The DFT code and BoltzTraP2 26.3.1"}, "notes": ["A carrier's mass is the harmonic mean over directions.", "The distance to the next band is the least at one k-point, among the states within 0.1 eV of the edge.", "The remaining notes are on the crystal's structure and ground state.", "In a chromate or an alkali metal's vanadate, the gap in r²SCAN can be too wide, as four were by 15 to 23% in our tests."], "caution": "Some of these results are doubtful; see the notes after them.", "structure": {"cell": {"a": 6.09, "c": 9.133}, "sites": [["Cs", "1a", 0, 0, 0], ["Rb", "1b", 0, 0, 0.5], ["Rb", "2d", "1/3", "2/3", 0.227], ["Cr", "2d", "1/3", "2/3", 0.6972], ["O", "2d", "1/3", "2/3", 0.5192], ["O", "6i", 0.1862, 0.8138, 0.7579]], "relaxed_in": "r²SCAN", "starting_structure": "a calculated one from the Alexandria database"}, "values": {"electron_mass_mₑ": 6.6, "electron_masses_by_direction_mₑ": {"in the ab plane": 6.3, "along c": 7.2}, "electron_density_of_states_mass_mₑ": 8.7, "effective_density_of_conduction_states_at_300_K_per_cm3": 6.5e+20, "conduction_bottom_at": "M", "distance_to_the_next_conduction_band_eV": 0.04, "hole_mass_mₑ": 8.0, "hole_masses_by_direction_mₑ": {"in the ab plane": 7.3, "along c": 9.8}, "hole_density_of_states_mass_mₑ": 10, "effective_density_of_valence_states_at_300_K_per_cm3": 8.4e+20, "valence_top_at": "Γ", "distance_to_the_next_valence_band_eV": 0.0}, "ground_state": {"method": "r²SCAN", "program": "dft", "energy_above_hull_meV_per_atom": 54, "magnetic_order": "none"}, "notes_on_the_results": {"notes": ["Two bands meet at the valence top, to within 5 meV."], "on_the_method": {"known_error": "We have no test on bands as narrow as its electrons' and holes', whose masses depend strongly on the functional, and whose real carriers often hop as small polarons."}}, "run_times": {"this_property": ["r²SCAN single point with band energies (14 atoms, 36 k-points, bands at 31 k-points): 15 s on 4 vCPUs (Intel Xeon).", "r²SCAN single point with band energies, 3 runs (14 atoms, 36 k-points): from 9 s (bands at 320 k-points) to 10 s (bands at 91 k-points) on 16 vCPUs, summing to 28 s.", "BoltzTraP2, band interpolation and Boltzmann transport (14 atoms, 10 bands, 82 irreducible k-points): 4 s on 4 vCPUs (AMD EPYC).", "Together these used 8.7 vCPU-minutes."]}}